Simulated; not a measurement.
{"formula": "Fr2NaAmBr6", "space_group": "Fm-3m", "property": "band gap", "method": {"name": "HSE06, without phonons or spin–orbit coupling", "program": "our DFT code", "known_error": "We have no test on such magnets, and in our tests on four magnetic dioxides of actinides HSE06 missed the measured gap by 0.3 eV on average."}, "notes": ["The least direct gap is taken within one spin.", "With americium this gap may depend on the code: in our one test, of its diiodide, VASP's was 0.4 eV narrower than our DFT code's.", "Spin–orbit coupling, which is left out, splits a partly filled f shell, and may change this gap markedly.", "The remaining notes are on the crystal's structure and ground state.", "Nearly all the compounds of Am and Fr from which the hull is built are copies of like elements' compounds, so a missing competing phase is likelier than usual.", "A partly filled 5f shell has several states in r²SCAN, and a calculation can end in one that is up to 0.1 eV per atom above the lowest, with another gap and another ranking of the magnetic orders. In our tests against measurement, r²SCAN bound trivalent americium too weakly, by about 0.8 eV for each Am atom, and tetravalent by 0.4. So it can make americium divalent where it really isn't.", "The ground state's moments on americium are the spins alone, without the orbital moments that spin–orbit coupling brings. In trivalent americium, the usual kind, the orbital moment cancels the spin, so americium may really have no moment.", "r²SCAN puts the filled 5f levels of americium too high and the empty ones too low, so the real gap may be much wider than r²SCAN's, as it was by 1.5 to 2 eV in our tests of three dioxides.", "r²SCAN+rVV10 can choose the wrong magnetic order, or give one to a crystal that really has none."], "caution": "The crystal's structure or ground state is in some doubt; see the notes after the results.", "values": {"band_gap_eV": 2.52, "gap_type": "indirect", "valence_top_at": "Γ", "conduction_bottom_at": "L", "least_direct_gap_eV": 2.61, "least_direct_gap_at": "L", "band_gap_with_spin_orbit_eV": null}, "structure": {"cell": {"a": 11.372}, "sites": [["Fr", "8c", 0.25, 0.25, 0.25], ["Na", "4a", 0, 0, 0], ["Am", "4b", 0.5, 0.5, 0.5], ["Br", "24e", 0.2505, 0, 0]], "relaxed_in": "r²SCAN+rVV10", "starting_structure": "a guess, made by putting other elements into another crystal's structure, with its cell estimated from like compounds, by learned potentials and a fit to DFT's volumes"}, "ground_state": {"method": "r²SCAN+rVV10", "program": "our DFT code", "energy_above_hull_meV_per_atom": 0, "band_gap_eV": 0.47, "band_gap_with_spin_orbit_eV": 0.37, "magnetic_order": "ferromagnetic", "kind_of_order_is_decided_in_this_method": false}, "notes_on_the_results": {"notes": ["Both edges belong to the majority spin.", "HSE06 with spin–orbit coupling isn't set up here for magnets. The change that the coupling makes in r²SCAN+rVV10 would leave a gap of 2.41 eV, but what it does to this partly filled shell there needn't hold in HSE06.", "The remaining notes are on the crystal's structure and ground state.", "The magnetic order is undecided, since the lowest states are too close to rank with confidence. The spins lie 8.0 Å or more apart and hardly couple, so they would be paramagnetic at all but the lowest temperatures.", "A distortion to a lower symmetry strains the crystal by up to 1.0% and shifts atoms by up to 0.02 Å, which is averaged out in the structure that is given."]}, "run_times": {"this_property": ["Our DFT code, HSE06 single point with band energies, 2 runs (10 atoms, 3×3×3 k-mesh, bands at 3 k-points, spin-polarised): 2.8 to 2.9 min each on 32 vCPUs (Intel Xeon).", "Our DFT code, PBEsol+U single point, 2 runs (10 atoms, 2×2×2 k-mesh, spin-polarised): 11 to 13 s each on 4 vCPUs (Intel Xeon).", "Our DFT code, PBEsol+U search for the lowest filling of the orbitals (10 atoms, 2×2×2 k-mesh, spin-polarised, light settings): 42 s on 4 vCPUs (Intel Xeon).", "Together these used 3.1 vCPU-hours."]}}